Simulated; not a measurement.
{"formula": "Cu5Ag2", "space_group": "C2/m", "property": "Bader charges", "method": {"name": "r²SCAN, with Bader's analysis of the density", "program": "our DFT code", "known_error": "In our tests on over 100 crystals, our DFT code's and VASP's mean charges of an element differed by 0.01 e in the median, and by about 0.3 e at most, in perchlorates, where our DFT code's match a calculation with all the electrons."}, "notes": ["A Bader charge is not an oxidation state: in a salt it's usually smaller, and in an alloy it also counts how the atoms share the space.", "Our own script averages the atoms' charges, and gives any maximum of the density on a bond between two like atoms of a non-metal or metalloid to those atoms.", "Electrons between the atoms, as in an electride, count as an atom's unless the density has a maximum there."], "structure": {"cell": {"a": 10.724, "b": 2.716, "c": 6.597, "beta": 106.24}, "sites": [["Cu", "2a", 0, 0, 0], ["Cu", "4i", 0.2907, 0, 0.867], ["Cu", "4i", 0.4116, 0, 0.246], ["Ag", "4i", 0.1282, 0, 0.4287]], "relaxed_in": "r²SCAN", "starting_structure": "a calculated one from the Open Quantum Materials Database"}, "values": {"mean_charges_e": {"Cu": 0.03, "Ag": -0.08}, "mean_basin_volumes_Å3": {"Cu": 12.0, "Ag": 16.1}}, "ground_state": {"method": "r²SCAN", "program": "our DFT code", "energy_above_hull_meV_per_atom": 85, "magnetic_order": "none"}, "run_times": {"this_property": ["Our DFT code, r²SCAN single point with Bader charges (7 atoms, 972 k-points): 82 s on 4 vCPUs (Intel Xeon)."]}}